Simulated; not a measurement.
{"formula": "KAuCl2", "space_group": "R-3m", "property": "Bader charges", "method": {"name": "r²SCAN+rVV10, with Bader's analysis of the density", "program": "our DFT code", "known_error": "In our tests on over 100 crystals, our DFT code's and VASP's mean charges of an element differed by 0.01 e in the median, and by about 0.3 e at most, in perchlorates, where our DFT code's match a calculation with all the electrons."}, "notes": ["A Bader charge is not an oxidation state: in a salt it's usually smaller, and in an alloy it also counts how the atoms share the space.", "Our own script averages the atoms' charges, and gives any maximum of the density on a bond between two like atoms of a non-metal or metalloid to those atoms.", "The values leave out spin–orbit coupling.", "The remaining notes are on the crystal's structure and ground state.", "In our tests on compounds of Rh, Ir, Pd, Pt or Au with oxygen or a halogen, the gap in r²SCAN+rVV10 was typically 30 to 50% narrower than HSE06's, which may itself be too wide.", "With spin–orbit coupling a gap in r²SCAN+rVV10 is usually too narrow, so it needn't be nearer the real one than the gap without."], "structure": {"cell": {"a": 4.718, "c": 22.251}, "sites": [["K", "3a", 0, 0, 0], ["Au", "3b", 0, 0, 0.5], ["Cl", "6c", 0, 0, 0.398]], "relaxed_in": "r²SCAN+rVV10", "starting_structure": "a calculated one from the Open Quantum Materials Database"}, "values": {"mean_charges_e": {"K": 0.86, "Au": 0.31, "Cl": -0.59}, "mean_basin_volumes_Å3": {"K": 21.4, "Au": 40.5, "Cl": 34.7}}, "ground_state": {"method": "r²SCAN+rVV10", "program": "our DFT code", "energy_above_hull_meV_per_atom": 122, "magnetic_order": "none"}, "notes_on_the_results": {"notes": ["The basins leave out 8% of the cell, where the density is under 0.001 electrons per bohr³."]}, "run_times": {"this_property": ["Our DFT code, r²SCAN+rVV10 single point with Bader charges (4 atoms, 256 k-points): 8 s on 4 vCPUs (Intel Xeon)."]}}